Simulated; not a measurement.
{"formula": "KBa2AcS4", "space_group": "P2/m", "property": "electric field gradients and quadrupole couplings", "method": {"name": "r²SCAN+rVV10", "program": "dft", "known_error": "In our tests on 74 crystals, 83 quadrupole couplings of various elements lay typically 10% from the measured ones, and within 25% four times in five, though small ones can be far off."}, "notes": ["The gradients are for atoms at rest. Vzz is the tensor's principal value of largest size. A coupling is the size of eQVzz/h, for the isotope's tabulated quadrupole moment Q (Stone, IAEA, INDC(NDS)-0833, 2021). A site's number counts its element's sites in the structure's order.", "We haven't compared a gradient at Ac with measurement, so the known error doesn't cover it.", "The values leave out spin–orbit coupling.", "The remaining notes are on the crystal's structure and ground state.", "The gap in r²SCAN+rVV10 is typically 20 to 30% too narrow, by our tests."], "caution": "Some of these results are doubtful; see the notes after them.", "values": {"sites": {"K": {"Vzz_1e21_V_per_m2": -0.55, "asymmetry": 0.9, "Vzz_axis": "at 48° to its shortest bond (to S)", "isotope": "39K", "quadrupole_coupling_size_MHz": 0.808, "highest_NQR_line_MHz": 0.456}, "Ba1": {"Vzz_1e21_V_per_m2": -3.31, "asymmetry": 1.0, "isotope": "137Ba", "quadrupole_coupling_size_MHz": 18.9, "highest_NQR_line_MHz": 10.9}, "Ba2": {"Vzz_1e21_V_per_m2": 4.57, "asymmetry": 0.14, "isotope": "137Ba", "quadrupole_coupling_size_MHz": 26.1, "highest_NQR_line_MHz": 13.1}, "Ac": {"Vzz_1e21_V_per_m2": -13.8, "asymmetry": 0.67}, "S1": {"Vzz_1e21_V_per_m2": -2.53, "asymmetry": 0.07, "isotope": "33S", "quadrupole_coupling_size_MHz": 4.24, "highest_NQR_line_MHz": 2.12}, "S2": {"Vzz_1e21_V_per_m2": 1.34, "asymmetry": 0.22, "isotope": "33S", "quadrupole_coupling_size_MHz": 2.25, "highest_NQR_line_MHz": 1.13}}}, "structure": {"cell": {"a": 7.671, "b": 4.467, "c": 7.686, "beta": 108.76}, "sites": [["K", "1a", 0, 0, 0], ["Ba", "1e", 0.5, 0.5, 0], ["Ba", "1g", 0.5, 0, 0.5], ["Ac", "1f", 0, 0.5, 0.5], ["S", "2m", 0.2363, 0, 0.735], ["S", "2n", 0.2472, 0.5, 0.2665]], "relaxed_in": "r²SCAN+rVV10", "starting_structure": "a calculated one from the Alexandria database"}, "ground_state": {"method": "r²SCAN+rVV10", "program": "dft", "energy_above_hull_meV_per_atom": 42, "magnetic_order": "none"}, "notes_on_the_results": {"notes": ["Where the asymmetry is near 1, Vzz's sign and axis say little."]}, "run_times": {"this_property": ["r²SCAN+rVV10 single point with electric field gradients (8 atoms, 144 k-points): 36 s on 4 vCPUs (Intel Xeon)."]}}